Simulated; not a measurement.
{"formula": "SrLaPt2", "space_group": "Amm2", "property": "surface energy and work function", "of": {"face": "(1 0 0)", "terminations": ["LaPt, with SrPt at 2.25 Å beneath it as cut", "SrPt, with LaPt at 2.25 Å beneath it as cut"]}, "method": {"name": "r²SCAN on a slab", "program": "dft", "known_error": "In our r²SCAN tests, work functions were 0.2 eV too low on average and up to 0.7 (37 faces of 16 crystals), and five elements' mean surface energies within 21% of measurement; compounds' are untested."}, "notes": ["The surface stress is rough: in our test on one face of a metal, it went from 0.8 to 1.9 N/m with the mesh and the thickness.", "The cut breaks 8.8 La–Pt (3.08 Å), 8.8 Sr–Pt (3.11 Å) and 4.4 Pt–Pt (2.92 Å) bonds per nm², for the two new faces together.", "The slab's two sides differ, so its energy and stress are their means, and any pair of numbers is in the order of the terminations.", "The slab is bare and stoichiometric. A learned potential (PET-OMat) chose its cut and starting positions, from which r²SCAN relaxed it, with its middle held. A reconstruction may have been missed, and no other thickness was tried.", "The values leave out spin–orbit coupling."], "structure": {"cell": {"a": 4.503, "b": 4.063, "c": 11.231}, "sites": [["Sr", "2a", 0, 0, 0], ["La", "2b", 0.5, 0, 0.2744], ["Pt", "2a", 0, 0, 0.7246], ["Pt", "2b", 0.5, 0, 0.5597]], "relaxed_in": "r²SCAN", "starting_structure": "a calculated one from the Alexandria database", "slab": {"atoms": 12, "thickness_A": 13.5, "surface_cell": {"a": 4.06, "b": 5.97, "gamma": 109.9}}}, "values": {"mean_surface_energy_J_per_m2": 0.93, "work_function_eV": [3.14, 2.52], "mean_tensile_surface_stress_averaged_over_directions_N_per_m": 0.9, "outer_atoms_move_out_from_slab_middle_A": [{"La": -0.07, "Pt": 0.01}, {"Sr": 0.04, "Pt": -0.28}]}, "ground_state": {"method": "r²SCAN", "program": "dft", "energy_above_hull_meV_per_atom": 34, "magnetic_order": "none"}, "notes_on_the_results": {"notes": ["Another cut of this face gives 0.96 J/m².", "The remaining notes are on the crystal's structure and ground state.", "The crystal lies 34 meV per atom above another structure of this formula, one built by analogy with a form of SrLaGa₂, in space group P2_1/m."]}, "run_times": {"this_property": ["The learned potential PET-OMat, first guess at the structure, which DFT may not use (4 atoms): 5 s on 4 vCPUs (AMD EPYC).", "The learned potential PET-OMat, screening and relaxations of candidate slabs, 3 runs (at most 112 atoms): from 18 s (1 face) to 97 s (13 faces) on 16 vCPUs, summing to 2.3 min.", "r²SCAN relaxation in a fixed cell, 5 runs (cell with vacuum): from 11 s (12 atoms, 72 k-points, 4 steps) to 3.0 min (32 atoms, 32 k-points, 5 steps) on 16 vCPUs, summing to 5.4 min.", "r²SCAN single point, 7 runs: from 12 s (8 atoms, 1,050 k-points) to 2.6 min (24 atoms, 70 k-points, cell with vacuum) on 16 vCPUs, summing to 7.6 min.", "r²SCAN single point, 3 runs (4 atoms): from 90 s (2,940 k-points) to 1.9 min (2,040 k-points) on 4 vCPUs (Intel Xeon), summing to 5.4 min.", "Together these used 4.4 vCPU-hours.", "These runs were for 5 cuts of its faces together."]}}